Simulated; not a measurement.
{"reaction": "[Al(OH)3]2 → 2 Al(OH)3", "what": "Splitting the dimer of trihydroxoaluminium, in the gas", "ligands": {"OH": "hydroxo"}, "about": "Each species is calculated as one uncharged molecule in vacuum, in its lowest form found, whatever its form in a real solid, liquid or vapour. Molecules are chosen to fill series, and some have never been made.", "series": ["Splitting the dimer of M(OH)3, in the gas", "Splitting the dimer of AlZ3, in the gas"], "method": {"program": "The DFT code, in Gaussian basis sets, with all electrons and scalar relativity (X2C).", "structures": "Shapes, conformers and spins were searched with the learned potential OrbMol-v2. The lowest few of each spin were then relaxed in PBE0-D3(BJ), which also gave the harmonic vibrations. That used x2c-TZVPPall on C and H, and the energies' basis on other atoms.", "energies": "Single points on those structures, each with a search for lower electronic states, in x2c-TZVPPall (quadruple zeta from K on) with added diffuse functions, and with no counterpoise correction. Open shells are unrestricted, and so is a singlet where that lowers it. Each species has the spin that is lowest in ωB97M-V, which is the main method. ωB97M(2) is a double hybrid.", "CCSD(T)": "On restricted Hartree–Fock orbitals, in x2c-TZVPPall, plus MP2's change on going to x2c-QZVPPall with added diffuse functions. Hf to Hg instead have cc-pwCVTZ-PP and cc-pwCVQZ-PP, with core potentials. The valence is correlated, with any shells just under it, and the rest is frozen. It isn't extrapolated to a complete basis.", "thermal_terms": "An ideal gas at 1 bar, of rigid rotors with PBE0-D3(BJ)'s unscaled harmonic vibrations. The entropy of modes under about 100 cm⁻¹ is damped by Grimme's formula. Only one conformer counts, so entropies and free energies of floppy molecules are rough. All the methods share these terms, and the spin–orbit shift.", "charges_and_bond_orders": "Intrinsic charges and spin populations come from the DFT code's own form of intrinsic atomic orbitals, and bond orders are Wiberg–Mayer indices in similar orbitals.", "spin_orbit_coupling": "Only degenerate radicals' first-order lowering is counted, from their PBE0 orbitals, or for a free atom from the DFT code's built-in PBE atom."}, "check_against_measurements": "This reaction counts as unchecked, as the check had too few cases like it. On 20 measured enthalpies of splitting dimers (halides of Li, Na, K, Al, Ga, In, Sn and Fe, and Al2Me6), ωB97M-V is off by a mean of 5 kJ/mol (3.1%), and passes the marks that were set beforehand.", "check_of_the_search": "Of 139 random reactions that were searched again, with 2.5 times the effort and other random starts, 0 of 263 species and 2 of 32 saddles came out over 4 kJ/mol lower. The largest fall in a barrier was 41 kJ/mol (13%). The reaction enthalpies moved by a mean of 0.1 kJ/mol (0.04%). That leaves out 1 whose repeat hadn't ended.", "products_less_reactants": {"enthalpy_at_298_K_kJ_per_mol": {"ωB97M-V": 239.9, "PBE0-D3(BJ)": 240.4, "r²SCAN-D4": 245.2, "ωB97M(2)": 237.4, "CCSD(T)": 243.5}, "agreement": "The 5 values agree on its sign. They span 8 kJ/mol, or 3% of ωB97M-V's.", "its_parts_kJ_per_mol": {"ωB97M-V electronic energy": 247.3, "spin–orbit shift": 0.0, "PBE0-D3(BJ) zero-point energy": -8.1, "heating to 298 K": 0.7}, "PBE0-D3(BJ)_entropy_at_298_K_J_per_mol_K": 163, "ωB97M-V_Gibbs_energy_at_1_bar_kJ_per_mol": {"298 K": 191, "500 K": 157, "700 K": 123}, "D3(BJ)_dispersion's_part_of_PBE0's_value_kJ_per_mol": 11.7}, "ceilings_on_the_rate": {"method": "A rough ceiling, as no path was searched: the equilibrium constant, times the rate at which the two products would rejoin if every collision of hard spheres 5 Å across did so, and at most kT/h. A barrier to rejoining, a change of spin or the need to line up makes the real rate lower, perhaps by powers of ten. It's the forward rate alone, in the high-pressure limit, so a small molecule at a reactor's pressure can be far slower, and a surface far faster. The rates aren't checked against measurements, and an error of 10 kJ/mol changes one 8-fold at 300 °C. The methods share their entropies, whose error can be tenfold too, and isn't in the spread.", "200 °C": {"log10_of_the_rate_per_s": {"ωB97M-V": -8.4, "PBE0-D3(BJ)": -8.4, "r²SCAN-D4": -8.9, "ωB97M(2)": -8.1, "CCSD(T)": -8.8}, "spread_across_methods_in_powers_of_ten": 0.9, "in_ωB97M-V": {"set_by": "the products' parting", "ΔH_kJ_per_mol": 238, "log10_of_the_prefactor_of_exp(−ΔH/RT)_per_s": 17.9}}, "300 °C": {"log10_of_the_rate_per_s": {"ωB97M-V": -3.7, "PBE0-D3(BJ)": -3.8, "r²SCAN-D4": -4.2, "ωB97M(2)": -3.5, "CCSD(T)": -4.1}, "spread_across_methods_in_powers_of_ten": 0.7, "in_ωB97M-V": {"set_by": "the products' parting", "ΔH_kJ_per_mol": 236, "log10_of_the_prefactor_of_exp(−ΔH/RT)_per_s": 17.8}}, "400 °C": {"log10_of_the_rate_per_s": {"ωB97M-V": -0.5, "PBE0-D3(BJ)": -0.6, "r²SCAN-D4": -0.9, "ωB97M(2)": -0.3, "CCSD(T)": -0.8}, "spread_across_methods_in_powers_of_ten": 0.6, "in_ωB97M-V": {"set_by": "the products' parting", "ΔH_kJ_per_mol": 235, "log10_of_the_prefactor_of_exp(−ΔH/RT)_per_s": 17.7}}}, "species": [{"species": "[Al(OH)3]2", "name": "trihydroxoaluminium dimer", "formula": "H6Al2O6", "spin": "singlet", "starts_relaxed": {"by the learned potential": 72, "by DFT, until clearly higher": 4}, "in_PBE0-D3(BJ)": {"bonds_to_the_centre": [{"ligand": "OH", "count": 2, "binds": "bridging", "distances_Å": {"Al–O": [1.835, 1.839]}, "sum_of_those_bonds'_orders": 0.88, "ligand's_intrinsic_charge_e": -0.43}, {"ligand": "OH", "count": 4, "distances_Å": {"Al–O": 1.698}, "bond_order": 0.77, "relaxed_force_constant_N_per_m": 388, "ligand's_intrinsic_charge_e": -0.52}], "angles_degrees": {"O–Al–O": [81, 108, 113, 118]}, "distance_between_the_centres_Å": 2.794, "bond_order_between_the_centres": 0.03, "centre's_charge_e": {"intrinsic": 1.47, "Bader": 2.55}, "dipole_moment_D": 0.05, "highest_filled_level_eV": -8.56, "orbital_gap_eV": 7.68, "zero_point_energy_kJ_per_mol": 225.9, "entropy_at_298_K_J_per_mol_K": 447, "strongest_harmonic_infrared_bands_[cm⁻¹,km/mol]": [[251, 396], [623, 529], [649, 339], [904, 526], [915, 335]], "atoms_Å": "Al 0.000 0.000 0.000; O -0.058 0.720 1.691; H -0.848 1.010 2.141; O -1.443 -0.780 -0.438; H -1.868 -1.466 0.068; O 0.734 1.019 -1.145; H 0.318 1.252 -1.969; Al 1.273 -0.274 2.472; O 1.321 -1.003 0.784; H 2.111 -1.295 0.334; O 2.714 0.522 2.891; H 3.120 1.215 2.378; O 0.560 -1.292 3.630; H 0.981 -1.503 4.458"}}, {"species": "Al(OH)3", "name": "trihydroxoaluminium", "formula": "H3AlO3", "spin": "singlet", "starts_relaxed": {"by the learned potential": 32, "by DFT, until clearly higher": 3}, "in_PBE0-D3(BJ)": {"bonds_to_the_centre": [{"ligand": "OH", "count": 3, "distances_Å": {"Al–O": 1.688}, "bond_order": 0.79, "relaxed_force_constant_N_per_m": 416, "ligand's_intrinsic_charge_e": -0.51}], "angles_degrees": {"O–Al–O": [120]}, "centre's_charge_e": {"intrinsic": 1.53, "Bader": 2.52}, "dipole_moment_D": 0.0, "highest_filled_level_eV": -9.12, "orbital_gap_eV": 8.18, "zero_point_energy_kJ_per_mol": 108.9, "entropy_at_298_K_J_per_mol_K": 305, "strongest_harmonic_infrared_bands_[cm⁻¹,km/mol]": [[222, 61], [318, 387], [645, 429], [940, 352], [3983, 247]], "atoms_Å": "Al 0.000 0.000 0.000; O -0.293 0.721 -1.497; H -1.043 0.502 -2.044; O 1.354 0.448 0.902; H 1.983 1.103 0.611; O -1.060 -1.171 0.595; H -0.938 -1.608 1.433"}}], "notes_on_the_results": {"remarks": ["The dimer is bridged by 2 OH."]}, "run_times": ["search over shapes, conformers and spins, with the learned potential OrbMol-v2, 2 runs (7 to 14 atoms): 26 to 126 s each on 4 vCPUs (AMD EPYC, Intel Xeon).", "PBE0-D3(BJ) relaxations and vibrations, in the DFT code (14 atoms): 276 s on 8 vCPUs (AMD EPYC).", "single points in four functionals, with PBE0's charges and bond orders, in the DFT code (14 atoms): 69 s on 8 vCPUs (AMD EPYC).", "PBE0-D3(BJ) relaxations and vibrations, in the DFT code (7 atoms): 102 s on 4 vCPUs (AMD EPYC).", "single points in four functionals, with PBE0's charges and bond orders, in the DFT code (7 atoms): 38 s on 4 vCPUs (AMD EPYC).", "CCSD(T) in a triple-zeta basis, and MP2 in a quadruple-zeta one, in the DFT code (14 atoms): 128 s on 16 vCPUs (AMD EPYC).", "CCSD(T) in a triple-zeta basis, and MP2 in a quadruple-zeta one, in the DFT code (7 atoms): 16 s on 8 vCPUs (AMD EPYC)."]}